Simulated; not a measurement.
{"formula": "AgSnO(AsO4)", "space_group": "C2/c", "property": "surface energy and band edges", "of": {"face": "(1 1 0)", "termination": "O, with AgOAs at 1.53 Å beneath it as cut"}, "method": {"name": "r²SCAN on a slab, with HSE06 for the band edges that are marked so", "program": "dft", "known_error": "In our tests on ten faces, ionisation energies were on average 0.4 eV off in HSE06 and 0.8 in r²SCAN, and up to 1.1 and 1.7 too low (MgO), and seven faces' affinities 0.3 and 0.4 eV off on average, and up to 0.9 and 1.2; the surface energy is untested."}, "notes": ["The cut isn't flat, but goes round some atoms.", "The cut breaks 14.8 Ag–O (2.53 to 2.56 Å) and 4.9 Sn–O (2.12 Å) bonds per nm², for the two new faces together.", "The slab is bare and stoichiometric. A learned potential (PET-OMat) chose its cut and starting positions, from which r²SCAN relaxed it, with its middle held. A reconstruction may have been missed.", "The values leave out spin–orbit coupling.", "The remaining notes are on the crystal's structure and ground state.", "r²SCAN puts Cu's and Ag's filled d levels too high, so such a compound's gap is typically 0.8 to 1.5 eV too narrow, and can close."], "caution": "Some of these results are doubtful; see the notes after them.", "values": {"surface_energy_J_per_m2": 0.83, "ionisation_energy_eV": 6.94, "electron_affinity_eV": 5.86, "ionisation_energy_hse06_eV": 7.84, "electron_affinity_hse06_eV": 5.55, "gap_at_face_eV": 1.08, "tensile_surface_stress_averaged_over_directions_N_per_m": 1.5, "outer_atoms_move_out_from_slab_middle_A": {"O": -0.27}}, "structure": {"cell": {"a": 6.998, "b": 9.05, "c": 7.32, "beta": 114.95}, "sites": [["Ag", "4e", 0, 0.3321, 0.25], ["Sn", "4a", 0, 0, 0], ["As", "4e", 0, 0.6819, 0.25], ["O", "4e", 0, 0.0788, 0.25], ["O", "8f", 0.1032, 0.2114, 0.6235], ["O", "8f", 0.1838, 0.4315, 0.9159]], "relaxed_in": "r²SCAN", "starting_structure": "a calculated one from the Alexandria database", "slab": {"atoms": 48, "thickness_A": 15.6, "surface_cell": {"a": 5.72, "b": 7.32, "gamma": 105.0}}}, "ground_state": {"method": "r²SCAN", "program": "dft", "energy_above_hull_meV_per_atom": 2, "magnetic_order": "none"}, "notes_on_the_results": {"notes": ["The surface stress isn't converged with thickness: a thinner slab gives 1.2 N/m."]}, "run_times": {"this_property": ["The learned potential PET-OMat, first guess at the structure, which DFT may not use (16 atoms): 9 s on 4 vCPUs (AMD EPYC).", "The learned potential PET-OMat, screening and relaxations of candidate slabs, 3 runs (at most 128 atoms): from 2.0 min (1 face) to 25 min (15 faces) on 16 vCPUs, summing to 30 min.", "r²SCAN relaxation in a fixed cell, 6 runs (cell with vacuum): from 29 s (96 atoms, 6 k-points, 5 steps) to 48 s (64 atoms, 9 k-points, 6 steps) on 16 vCPUs (AMD EPYC), summing to 3.5 min.", "r²SCAN single point, 9 runs (cell with vacuum): from 11 s (48 atoms, 6 k-points) to 34 s (96 atoms, 9 k-points) on 16 vCPUs (AMD EPYC), summing to 3.1 min.", "r²SCAN single point, 4 runs: from 10 s (16 atoms, 60 k-points) to 14 s (32 atoms, 6 k-points, cell with vacuum) on 4 vCPUs (AMD EPYC), summing to 49 s.", "r²SCAN single point with band energies, 3 runs (cell with vacuum): from 33 s (48 atoms, 12 k-points, bands at 29 k-points) to 63 s (96 atoms, 9 k-points, bands at 14 k-points) on 16 vCPUs (AMD EPYC), summing to 2.5 min.", "r²SCAN single point with band energies, 2 runs (16 atoms, bands at 1 k-point): 8 s (45 k-points) and 11 s (84 k-points) on 4 vCPUs (AMD EPYC).", "HSE06 single point with band energies (16 atoms, 84 k-points, bands at 2 k-points): 30 s on 16 vCPUs (AMD EPYC).", "HSE06 single point, 3 runs (cell with vacuum): from 41 s (32 atoms, 6 k-points) to 1.7 min (64 atoms, 4 k-points) on 16 vCPUs (AMD EPYC), summing to 3.5 min.", "Together these used 12 vCPU-hours.", "These runs were for 3 cuts of its faces together."]}}